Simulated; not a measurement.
{"title": "Infrared bands before and after a step. Inhibitor's displacement, on α-cristobalite SiO₂(101) with 4.9 single silanols per nm²: first SiMe₃(NMe₂) binds at O–H and loses NMe₂ as HNMe₂; and in this step SiH₂(NEt₂)₂ displaces the grafted silyl group, which leaves with NEt₂", "sort": "inhibitor's displacement", "process": "Steps of this sort occur in area-selective deposition. These molecules and this surface are one of many combinations that were calculated for comparison, and need not be a working process.", "equation": "O–SiMe₃* + SiH₂(NEt₂)₂ → O–SiH₂(NEt₂)* + SiMe₃(NEt₂)", "notation": "A star marks what is bound to the surface. The atoms before a grafted atom count the surface's hydrogens that its ligands have taken, and it may be bonded to more. Me is methyl, NMe₂ is dimethylamido and NEt₂ is diethylamido.", "surface": "α-cristobalite SiO₂(101) with 4.9 single silanols per nm², carrying the product of O–H* + SiMe₃(NMe₂) → O–SiMe₃* + HNMe₂. Its Si atom is bonded to one O of the face's own", "molecules": ["SiMe₃(NMe₂), (dimethylamino)trimethylsilane (DMATMS)", "SiH₂(NEt₂)₂, bis(diethylamino)silane (BDEAS)"], "series": [{"series": "on α-cristobalite SiO₂(101) with 4.9 single silanols per nm²: first SiMe₃(NMe₂) binds at O–H and loses NMe₂ as HNMe₂; and in this step SiH₂L₂ displaces the grafted silyl group, which leaves with L", "what_changes": "the ligand L", "here": "NEt₂"}], "method": {"structures": "The slab was cut from the bulk crystal, with two sheets of tetrahedra. Its lowest layers are held at the bulk's places, and their cut bonds are capped with H. Its top was annealed with the learned potential PET-MAD-S 1.6, and r²SCAN+rVV10 then chose among several forms. The cell has r²SCAN+rVV10's own lattice constants. A learned potential (or in a few steps a rule) proposed the step's product, and r²SCAN+rVV10 in our DFT code relaxed it and the surface before the step. Lower forms may exist. The periodic cell is 12.86 by 12.86 Å at 99°, with about 10 Å of vacuum along z. For this record each method relaxed all but the 40 held atoms again, in that same cell, by our quasi-Newton optimiser on VASP's forces, to 0.015 eV/Å unless a doubt says otherwise.", "dft": "Plane-wave PAW DFT in VASP 6.6.1, with a cutoff of 520 eV, the Γ point alone, Gaussian smearing of 0.01 eV, a dipole correction, and no spin unless a note says so. A value is r²SCAN+rVV10's unless it names another method.", "vibrations": "Each method's force constants are from central differences of its forces, at ±0.03 Å, or ±0.015 Å for an H on C, N, O, F or another H. Only the atoms whose positions are listed move: the added and the reacting groups, some other groups whose bond to H the step stretches, shortens or turns, and some of the atoms that hold them. The others are held in place, and atoms that a translation of the slab relates share their constants.", "bands": "A band gathers nearby modes with one assignment, and gives their summed intensity and their mean wavenumber, weighted by the intensities of r²SCAN+rVV10's modes. Another method's modes, and those with every moving H replaced by D, are matched by overlap, and left out where that is poor. Modes under 300 cm⁻¹ aren't given, nor the slab's own, nor most that are dark because like groups move out of phase. A band's coupling is the kinetic energy that the held neighbours would have as free masses, as a share of its own. It's stated from 4%, where the band is less sure, and the band is left out from 8%, or from 30% for a ligand's own motion. Some that are given still lie among the slab's own phonons, and would mix with them.", "assignments": "Our code makes the assignments, by each bond's share of the potential energy and the bends' kinetic energies. Shares are rough for bends, and for bonds in a ring or a bridge, so a name with a share under half is unsure too. “On” lists a group's bonded neighbours, and a dash says nothing of a bond's order. Symmetric and antisymmetric compare a bridge's bonds to like atoms, and otherwise the like bonds of the atom that is named first. A skeletal bend changes the directions of the named atom's bonds to heavy atoms. Its share is scaled down above 1100 cm⁻¹, where such motion is mostly recoil. A group is called hydrogen-bonded if its H points towards a C, N, O or F within 2.2 Å, and weakly so within 2.6 Å. Those limits are 2.3 and 2.9 Å for a heavier chalcogen or halogen, and 1.8 and 2.05 Å for a hydride. A force constant is the Cartesian one between the bond's two atoms, along the bond, and not a valence one.", "intensities": "An intensity is the usual double-harmonic one, per mole of cells, for only the named directions of the field. The normal one is from the slope of the whole cell's dipole, so it includes the slab's screening, and is that for a field in the vacuum. That slope is found from the forces in fields of ±0.1 V/Å in PBEsol, and otherwise from the displacements. The in-plane one sums both directions, from PBEsol's Born charges by perturbation theory, with no dipole correction. These are rough on so few k-points, and what their sum misses zero by is taken off the slab's own heavy atoms. ", "anharmonicity": "“With anharmonicity” is an estimate for stretches of H, which takes each bond as a Morse oscillator whose exponent is from DFT's forces at ±0.06 Å, with one exponent for all of a carbon's H. It's rough for hydrogen-bonded groups."}, "known_errors": ["Against 27 measured bands of groups on oxides and nitrides, mostly as powders or films, r²SCAN+rVV10's wavenumbers (with anharmonicity for stretches of H, and otherwise harmonic) are a median 1.5% off, or 27 cm⁻¹, with 11 too high. 25 are within 6%, and the worst is 9% off. Of 24 differences of 20 cm⁻¹ or more between like bands, 19 have the right sign, and their median error is 60%. 2 more measured bands couldn't be matched with a calculated one. 1 hadn't finished, and couldn't turn the verdict. That missed our marks, which were a median of 2.5%, nine in ten within 6%, four signs in five, and differences to 50%.", "Intensities weren't checked on surfaces. In 21 measured bands of 8 small gases, r²SCAN+rVV10's are a median 18% off, and lie between 0.7 and 1.6 times the measured ones, which are themselves unsure by 10 to 20%.", "On 10 structures, letting one more shell of atoms move moved the bands above 1200 cm⁻¹ by a median of under 0.1% (at most 0.9%), and moved or split the lower ones by a median 0.7% (at most 7.4%). The former's intensities of over 10 km/mol changed by a median of under 1% (at most 87%).", "On 10 structures, a cutoff of 800 eV with finer grids (or on a metal a finer k-mesh and semicore shells) moved the bands above 1200 cm⁻¹ by a median 0.4% (at most 0.9%), and moved or split the lower ones by a median 0.2% (at most 2.1%). The former's intensities of over 10 km/mol changed by a median 3% (at most 25%).", "Wavenumbers are unscaled, and are for this one structure at rest, with its periodic images moving in phase. Overtones, Fermi resonances, line widths, temperature, other conformers and sites, and coupling to groups that are held are all left out."], "before_the_step": {"moving_atoms": "Si₄C₃H₁₁O₃", "modes_given": "33 of 63", "bands": [{"assignment": "O–H stretch of OH on Si", "at": "O105", "modes": 1, "harmonic_per_cm": {"r²SCAN+rVV10": 3783, "rev-vdW-DF2": 3653, "PBEsol": 3652}, "with_anharmonicity_per_cm": 3595, "harmonic_with_D_per_cm": 2755, "bond_Å": {"r²SCAN+rVV10": 0.963, "rev-vdW-DF2": 0.974, "PBEsol": 0.975}, "force_constant_eV_per_Å2": 48.9}, {"assignment": "O–H stretch of weakly hydrogen-bonded OH on Si", "at": "O100", "modes": 1, "harmonic_per_cm": {"r²SCAN+rVV10": 3695, "rev-vdW-DF2": 3535, "PBEsol": 3491}, "with_anharmonicity_per_cm": 3497, "harmonic_with_D_per_cm": 2691, "bond_Å": {"r²SCAN+rVV10": 0.968, "rev-vdW-DF2": 0.981, "PBEsol": 0.985}, "force_constant_eV_per_Å2": 47.1, "hydrogen_bond": "2.30 Å from H to O"}, {"assignment": "antisymmetric C–H stretch of CH₃ on Si", "at": "C113 C117 C121", "modes": 6, "harmonic_per_cm": {"r²SCAN+rVV10": 3094, "rev-vdW-DF2": 3010, "PBEsol": 3036}, "range_per_cm": [3089, 3098], "by_field_per_cm": {"normal": 3097, "in_plane": 3091}, "with_anharmonicity_per_cm": 2968, "harmonic_with_D_per_cm": 2288, "normal_intensity_km_per_mol": {"r²SCAN+rVV10": 17, "rev-vdW-DF2": 14, "PBEsol": 7.7}, "in_plane_intensity_km_per_mol": {"PBEsol": 15}, "bond_Å": {"r²SCAN+rVV10": 1.095, "rev-vdW-DF2": 1.103, "PBEsol": 1.104}, "force_constant_eV_per_Å2": 30.0}, {"assignment": "symmetric C–H stretch of CH₃ on Si", "at": "C113 C117 C121", "modes": 3, "harmonic_per_cm": {"r²SCAN+rVV10": 3008, "rev-vdW-DF2": 2931, "PBEsol": 2945}, "with_anharmonicity_per_cm": 2882, "harmonic_with_D_per_cm": 2162, "normal_intensity_km_per_mol": {"r²SCAN+rVV10": 2.2, "rev-vdW-DF2": 2.5, "PBEsol": 1.6}, "in_plane_intensity_km_per_mol": {"PBEsol": 6.8}, "bond_Å": {"r²SCAN+rVV10": 1.095, "rev-vdW-DF2": 1.103, "PBEsol": 1.104}, "force_constant_eV_per_Å2": 30.0}, {"assignment": "antisymmetric deformation of CH₃ on Si", "at": "C113 C117 C121", "modes": 6, "harmonic_per_cm": {"r²SCAN+rVV10": 1455, "rev-vdW-DF2": 1414, "PBEsol": 1388}, "range_per_cm": [1434, 1465], "by_field_per_cm": {"normal": 1460, "in_plane": 1449}, "harmonic_with_D_per_cm": 1049, "in_plane_intensity_km_per_mol": {"PBEsol": 6.0}}, {"assignment": "umbrella of CH₃ on Si", "at": "C113 C117 C121", "modes": 3, "harmonic_per_cm": {"r²SCAN+rVV10": 1272, "rev-vdW-DF2": 1243, "PBEsol": 1216}, "range_per_cm": [1268, 1279], "harmonic_with_D_per_cm": 1013, "normal_intensity_km_per_mol": {"r²SCAN+rVV10": 19, "rev-vdW-DF2": 17, "PBEsol": 21}, "in_plane_intensity_km_per_mol": {"PBEsol": 97}}, {"assignment": "antisymmetric Si–O stretch of O on two Si", "at": "O98", "modes": 1, "harmonic_per_cm": {"r²SCAN+rVV10": 1084, "rev-vdW-DF2": 1041, "PBEsol": 1055}, "harmonic_with_D_per_cm": 1084, "bond_Å": {"r²SCAN+rVV10": 1.626, "rev-vdW-DF2": 1.64, "PBEsol": 1.637}, "force_constant_eV_per_Å2": 25.6}, {"assignment": "bend of OH on Si", "at": "O100", "share_percent": 63, "mixed_with": "Si–O stretch of OH on Si (19%); motion of the slab's own bonds (17%)", "modes": 1, "harmonic_per_cm": {"r²SCAN+rVV10": 980, "rev-vdW-DF2": 974, "PBEsol": 988}, "normal_intensity_km_per_mol": {"r²SCAN+rVV10": 1.2, "rev-vdW-DF2": 4.7, "PBEsol": 5.2}}, {"assignment": "Si–O stretch of OH on Si", "at": "O105", "share_percent": 51, "mixed_with": "bend of OH on Si (26%); motion of the slab's own bonds (23%)", "modes": 1, "harmonic_per_cm": {"r²SCAN+rVV10": 952, "rev-vdW-DF2": 928, "PBEsol": 928}, "bond_Å": {"r²SCAN+rVV10": 1.63, "rev-vdW-DF2": 1.645, "PBEsol": 1.643}, "force_constant_eV_per_Å2": 26.3}, {"assignment": "Si–O stretch of OH on Si", "at": "O100 O105", "share_percent": 55, "mixed_with": "bend of OH on Si (22%); motion of the slab's own bonds (17%)", "modes": 2, "harmonic_per_cm": {"r²SCAN+rVV10": 902, "rev-vdW-DF2": 876, "PBEsol": 884}, "range_per_cm": [892, 910], "by_field_per_cm": {"normal": 907, "in_plane": 897}, "bond_Å": {"r²SCAN+rVV10": 1.631, "rev-vdW-DF2": 1.645, "PBEsol": 1.643}, "force_constant_eV_per_Å2": 26.1}, {"assignment": "rock of CH₃ on Si", "at": "C113 C117 C121", "share_percent": 71, "modes": 3, "harmonic_per_cm": {"r²SCAN+rVV10": 858, "rev-vdW-DF2": 841, "PBEsol": 831}, "range_per_cm": [852, 875], "by_field_per_cm": {"normal": 873, "in_plane": 857}}, {"assignment": "rock of CH₃ on Si", "at": "C113 C117 C121", "share_percent": 58, "mixed_with": "antisymmetric Si–C stretch of CH₃ on Si (28%)", "modes": 2, "harmonic_per_cm": {"r²SCAN+rVV10": 762, "rev-vdW-DF2": 747, "PBEsol": 739}, "range_per_cm": [758, 767], "harmonic_with_D_per_cm": 621, "normal_intensity_km_per_mol": {"r²SCAN+rVV10": 0.1, "rev-vdW-DF2": 0.2, "PBEsol": 0.1}}, {"assignment": "rock of CH₃ on Si", "at": "C113 C117 C121", "share_percent": 51, "mixed_with": "antisymmetric Si–C stretch of CH₃ on Si (23%); motion of the slab's own bonds (19%)", "coupling_percent": 21, "modes": 2, "harmonic_per_cm": {"r²SCAN+rVV10": 665, "rev-vdW-DF2": 659, "PBEsol": 641}, "range_per_cm": [665, 694], "harmonic_with_D_per_cm": 501, "normal_intensity_km_per_mol": {"r²SCAN+rVV10": 1.8, "rev-vdW-DF2": 0.2, "PBEsol": 0.1}}, {"assignment": "symmetric Si–C stretch of CH₃ on Si", "at": "C113 C117 C121", "share_percent": 72, "mixed_with": "symmetric Si–O stretch of O on two Si (16%)", "coupling_percent": 10, "modes": 1, "harmonic_per_cm": {"r²SCAN+rVV10": 600, "rev-vdW-DF2": 579, "PBEsol": 586}, "harmonic_with_D_per_cm": 545, "bond_Å": {"r²SCAN+rVV10": 1.86, "rev-vdW-DF2": 1.871, "PBEsol": 1.864}, "force_constant_eV_per_Å2": 15.3}], "strongest_left_out_for_their_coupling": ["torsion of OH on Si", "antisymmetric Si–C stretch of CH₃ on Si", "symmetric Si–O stretch of O on two Si", "skeletal bend at Si on three C and O"], "positions_Å": "Si74 1.16 10.62 11.11; Si76 -2.47 13.78 11.14; Si82 1.31 15.45 11.51; O98 1.26 11.29 12.57; O100 -2.22 14.45 12.60; H103 -1.30 14.43 12.91; O105 0.97 14.76 12.94; H109 1.53 14.02 13.22; Si112 1.07 10.85 14.17; C113 1.94 12.16 15.15; H114 2.95 12.33 14.76; H115 1.40 13.11 15.16; H116 2.05 11.86 16.20; C117 -0.76 10.81 14.53; H118 -0.95 10.60 15.59; H119 -1.26 10.04 13.94; H120 -1.23 11.77 14.29; C121 1.83 9.18 14.43; H122 1.31 8.40 13.87; H123 1.79 8.90 15.49; H124 2.88 9.15 14.13"}, "after_the_step": {"moving_atoms": "Si₄C₄H₁₄NO₃", "modes_given": "47 of 78", "bands": [{"assignment": "O–H stretch of hydrogen-bonded OH on Si", "at": "O100", "modes": 1, "harmonic_per_cm": {"r²SCAN+rVV10": 3560, "rev-vdW-DF2": 3365, "PBEsol": 3254}, "with_anharmonicity_per_cm": 3342, "harmonic_with_D_per_cm": 2594, "bond_Å": {"r²SCAN+rVV10": 0.975, "rev-vdW-DF2": 0.99, "PBEsol": 0.997}, "force_constant_eV_per_Å2": 44.0, "hydrogen_bond": "2.06 Å from H to O"}, {"assignment": "antisymmetric C–H stretch of CH₃ on C", "at": "C128 C132", "modes": 4, "harmonic_per_cm": {"r²SCAN+rVV10": 3098, "rev-vdW-DF2": 3012, "PBEsol": 3033}, "range_per_cm": [3091, 3104], "with_anharmonicity_per_cm": 2970, "harmonic_with_D_per_cm": 2294, "normal_intensity_km_per_mol": {"r²SCAN+rVV10": 24, "rev-vdW-DF2": 22, "PBEsol": 16}, "in_plane_intensity_km_per_mol": {"PBEsol": 47}, "bond_Å": {"r²SCAN+rVV10": 1.093, "rev-vdW-DF2": 1.102, "PBEsol": 1.103}, "force_constant_eV_per_Å2": 29.9}, {"assignment": "antisymmetric C–H stretch of CH₂ on C and N", "at": "C129 C131", "modes": 2, "harmonic_per_cm": {"r²SCAN+rVV10": 3065, "rev-vdW-DF2": 2983, "PBEsol": 2979}, "range_per_cm": [3056, 3067], "with_anharmonicity_per_cm": 2937, "harmonic_with_D_per_cm": 2270, "normal_intensity_km_per_mol": {"r²SCAN+rVV10": 0.8, "rev-vdW-DF2": 1.8, "PBEsol": 2.0}, "in_plane_intensity_km_per_mol": {"PBEsol": 28}, "bond_Å": {"r²SCAN+rVV10": 1.095, "rev-vdW-DF2": 1.103, "PBEsol": 1.106}, "force_constant_eV_per_Å2": 29.3}, {"assignment": "symmetric C–H stretch of CH₂ on C and N", "at": "C129 C131", "share_percent": 73, "mixed_with": "symmetric C–H stretch of CH₃ on C (22%)", "modes": 2, "harmonic_per_cm": {"r²SCAN+rVV10": 3021, "rev-vdW-DF2": 2940, "PBEsol": 2951}, "range_per_cm": [2994, 3025], "with_anharmonicity_per_cm": 2885, "harmonic_with_D_per_cm": 2198, "normal_intensity_km_per_mol": {"r²SCAN+rVV10": 22, "rev-vdW-DF2": 12, "PBEsol": 13}, "in_plane_intensity_km_per_mol": {"PBEsol": 35}, "bond_Å": {"r²SCAN+rVV10": 1.097, "rev-vdW-DF2": 1.106, "PBEsol": 1.108}, "force_constant_eV_per_Å2": 28.6}, {"assignment": "symmetric C–H stretch of CH₃ on C", "at": "C128 C132", "share_percent": 77, "mixed_with": "symmetric C–H stretch of CH₂ on C and N (21%)", "modes": 2, "harmonic_per_cm": {"r²SCAN+rVV10": 3019, "rev-vdW-DF2": 2938, "PBEsol": 2952}, "with_anharmonicity_per_cm": 2889, "harmonic_with_D_per_cm": 2170, "normal_intensity_km_per_mol": {"r²SCAN+rVV10": 7.1, "rev-vdW-DF2": 8.7, "PBEsol": 7.7}, "in_plane_intensity_km_per_mol": {"PBEsol": 14}, "bond_Å": {"r²SCAN+rVV10": 1.093, "rev-vdW-DF2": 1.102, "PBEsol": 1.103}, "force_constant_eV_per_Å2": 29.8}, {"assignment": "O–H stretch of hydrogen-bonded OH on Si", "at": "O105", "modes": 1, "harmonic_per_cm": {"r²SCAN+rVV10": 2960, "rev-vdW-DF2": 2779, "PBEsol": 2463}, "with_anharmonicity_per_cm": 2638, "harmonic_with_D_per_cm": 2168, "bond_Å": {"r²SCAN+rVV10": 1.002, "rev-vdW-DF2": 1.019, "PBEsol": 1.041}, "force_constant_eV_per_Å2": 31.8, "hydrogen_bond": "1.74 Å from H to N"}, {"assignment": "Si–H stretch of SiH₂ on N and O", "at": "Si125", "modes": 2, "harmonic_per_cm": {"r²SCAN+rVV10": 2222, "rev-vdW-DF2": 2156, "PBEsol": 2158}, "range_per_cm": [2214, 2233], "by_field_per_cm": {"normal": 2214, "in_plane": 2223}, "with_anharmonicity_per_cm": 2146, "harmonic_with_D_per_cm": 1598, "normal_intensity_km_per_mol": {"r²SCAN+rVV10": 21, "rev-vdW-DF2": 19, "PBEsol": 28}, "in_plane_intensity_km_per_mol": {"PBEsol": 180}, "bond_Å": {"r²SCAN+rVV10": 1.482, "rev-vdW-DF2": 1.492, "PBEsol": 1.496}, "force_constant_eV_per_Å2": 16.6}, {"assignment": "antisymmetric deformation of CH₃ on C", "at": "C128 C132", "share_percent": 73, "mixed_with": "scissor of CH₂ on C and N (23%)", "modes": 4, "harmonic_per_cm": {"r²SCAN+rVV10": 1488, "rev-vdW-DF2": 1446, "PBEsol": 1422}, "range_per_cm": [1476, 1494], "by_field_per_cm": {"normal": 1483, "in_plane": 1490}, "harmonic_with_D_per_cm": 1069, "normal_intensity_km_per_mol": {"r²SCAN+rVV10": 5.9, "rev-vdW-DF2": 5.2, "PBEsol": 5.4}, "in_plane_intensity_km_per_mol": {"PBEsol": 32}}, {"assignment": "scissor of CH₂ on C and N", "at": "C129 C131", "share_percent": 51, "mixed_with": "antisymmetric deformation of CH₃ on C (43%)", "modes": 2, "harmonic_per_cm": {"r²SCAN+rVV10": 1488, "rev-vdW-DF2": 1447, "PBEsol": 1428}, "range_per_cm": [1469, 1499], "harmonic_with_D_per_cm": 1079, "normal_intensity_km_per_mol": {"r²SCAN+rVV10": 0.2, "rev-vdW-DF2": 0.3, "PBEsol": 1.2}, "in_plane_intensity_km_per_mol": {"PBEsol": 4.0}}, {"assignment": "umbrella of CH₃ on C", "at": "C128 C132", "share_percent": 59, "mixed_with": "wag of CH₂ on C and N (27%)", "modes": 3, "harmonic_per_cm": {"r²SCAN+rVV10": 1401, "rev-vdW-DF2": 1365, "PBEsol": 1349}, "range_per_cm": [1391, 1403], "normal_intensity_km_per_mol": {"r²SCAN+rVV10": 21, "rev-vdW-DF2": 20, "PBEsol": 23}, "in_plane_intensity_km_per_mol": {"PBEsol": 28}}, {"assignment": "wag of CH₂ on C and N", "at": "C129 C131", "share_percent": 51, "mixed_with": "twist of CH₂ on C and N (27%)", "modes": 2, "harmonic_per_cm": {"r²SCAN+rVV10": 1365, "rev-vdW-DF2": 1326, "PBEsol": 1306}, "range_per_cm": [1363, 1374], "normal_intensity_km_per_mol": {"r²SCAN+rVV10": 3.6, "rev-vdW-DF2": 4.8, "PBEsol": 5.0}, "in_plane_intensity_km_per_mol": {"PBEsol": 3.1}}, {"assignment": "twist of CH₂ on C and N", "at": "C129 C131", "share_percent": 75, "mixed_with": "rock of CH₃ on C (16%)", "modes": 1, "harmonic_per_cm": {"r²SCAN+rVV10": 1322, "rev-vdW-DF2": 1283, "PBEsol": 1273}, "harmonic_with_D_per_cm": 992, "normal_intensity_km_per_mol": {"r²SCAN+rVV10": 1.0, "rev-vdW-DF2": 1.1, "PBEsol": 3.6}, "in_plane_intensity_km_per_mol": {"PBEsol": 15}}, {"assignment": "rock of CH₂ on C and N", "at": "C129 C131", "share_percent": 41, "mixed_with": "rock of CH₃ on C (37%)", "modes": 1, "harmonic_per_cm": {"r²SCAN+rVV10": 1220, "rev-vdW-DF2": 1182, "PBEsol": 1168}, "in_plane_intensity_km_per_mol": {"PBEsol": 27}}, {"assignment": "antisymmetric N–C stretch of CH₂ on C and N", "at": "C129 C131", "share_percent": 34, "mixed_with": "rock of CH₃ on C (22%); rock of CH₂ on C and N (21%)", "modes": 1, "harmonic_per_cm": {"r²SCAN+rVV10": 1168, "rev-vdW-DF2": 1143}, "bond_Å": {"r²SCAN+rVV10": 1.479, "rev-vdW-DF2": 1.485, "PBEsol": 1.479}, "force_constant_eV_per_Å2": 16.7}, {"assignment": "antisymmetric Si–O stretch of O on two Si", "at": "O98", "modes": 1, "harmonic_per_cm": {"r²SCAN+rVV10": 1141, "rev-vdW-DF2": 1111}, "harmonic_with_D_per_cm": 1134, "bond_Å": {"r²SCAN+rVV10": 1.62, "rev-vdW-DF2": 1.633, "PBEsol": 1.627}, "force_constant_eV_per_Å2": 26.4}, {"assignment": "rock of CH₃ on C", "at": "C128 C132", "share_percent": 41, "modes": 2, "harmonic_per_cm": {"r²SCAN+rVV10": 1111, "rev-vdW-DF2": 1087}, "range_per_cm": [1106, 1124], "by_field_per_cm": {"normal": 1123, "in_plane": 1110}}, {"assignment": "bend of OH on Si", "at": "O105", "share_percent": 29, "mixed_with": "rock of CH₃ on C (29%); antisymmetric N–C stretch of CH₂ on C and N (15%)", "modes": 1, "harmonic_per_cm": {"r²SCAN+rVV10": 1078, "rev-vdW-DF2": 1057}, "normal_intensity_km_per_mol": {"r²SCAN+rVV10": 0.0, "rev-vdW-DF2": 1.3}}, {"assignment": "C–C stretch of CH₃ on C", "at": "C128 C132", "share_percent": 34, "mixed_with": "antisymmetric N–C stretch of CH₂ on C and N (21%); rock of CH₃ on C (20%)", "modes": 1, "harmonic_per_cm": {"r²SCAN+rVV10": 1075, "rev-vdW-DF2": 1047, "PBEsol": 1052}, "bond_Å": {"r²SCAN+rVV10": 1.522, "rev-vdW-DF2": 1.527, "PBEsol": 1.519}, "force_constant_eV_per_Å2": 18.3}, {"assignment": "bend of OH on Si", "at": "O100", "share_percent": 40, "mixed_with": "C–C stretch of CH₃ on C (15%)", "modes": 2, "harmonic_per_cm": {"r²SCAN+rVV10": 1029, "rev-vdW-DF2": 1019, "PBEsol": 1034}, "range_per_cm": [1025, 1034], "by_field_per_cm": {"normal": 1033, "in_plane": 1027}, "harmonic_with_D_per_cm": 821}, {"assignment": "scissor of SiH₂ on N and O", "at": "Si125", "modes": 1, "harmonic_per_cm": {"r²SCAN+rVV10": 971, "rev-vdW-DF2": 928, "PBEsol": 913}}, {"assignment": "Si–O stretch of OH on Si", "at": "O105", "modes": 1, "harmonic_per_cm": {"r²SCAN+rVV10": 968, "rev-vdW-DF2": 936, "PBEsol": 954}, "harmonic_with_D_per_cm": 961, "bond_Å": {"r²SCAN+rVV10": 1.613, "rev-vdW-DF2": 1.627, "PBEsol": 1.621}, "force_constant_eV_per_Å2": 27.4}, {"assignment": "torsion of OH on Si", "at": "O105", "share_percent": 20, "mixed_with": "C–C stretch of CH₃ on C (19%); N–Si stretch of SiH₂ on N and O (16%)", "modes": 1, "harmonic_per_cm": {"r²SCAN+rVV10": 951}}, {"assignment": "wag of SiH₂ on N and O", "at": "Si125", "share_percent": 37, "mixed_with": "C–C stretch of CH₃ on C (23%)", "modes": 1, "harmonic_per_cm": {"r²SCAN+rVV10": 927, "rev-vdW-DF2": 899, "PBEsol": 898}}, {"assignment": "Si–O stretch of OH on Si", "at": "O100", "share_percent": 42, "mixed_with": "wag of SiH₂ on N and O (16%)", "modes": 2, "harmonic_per_cm": {"r²SCAN+rVV10": 913, "rev-vdW-DF2": 883, "PBEsol": 890}, "range_per_cm": [908, 913], "bond_Å": {"r²SCAN+rVV10": 1.632, "rev-vdW-DF2": 1.645, "PBEsol": 1.641}, "force_constant_eV_per_Å2": 25.6}, {"assignment": "torsion of OH on Si", "at": "O105", "share_percent": 51, "modes": 1, "harmonic_with_D_per_cm": 648}, {"assignment": "rock of CH₂ on C and N", "at": "C129 C131", "share_percent": 45, "mixed_with": "rock of CH₃ on C (41%)", "modes": 2, "harmonic_per_cm": {"r²SCAN+rVV10": 787, "rev-vdW-DF2": 766, "PBEsol": 762}, "range_per_cm": [783, 790], "harmonic_with_D_per_cm": 586}, {"assignment": "twist of SiH₂ on N and O", "at": "Si125", "share_percent": 75, "modes": 1, "harmonic_per_cm": {"r²SCAN+rVV10": 771, "rev-vdW-DF2": 740, "PBEsol": 726}, "harmonic_with_D_per_cm": 563, "normal_intensity_km_per_mol": {"r²SCAN+rVV10": 1.6, "rev-vdW-DF2": 2.2, "PBEsol": 1.1}}, {"assignment": "skeletal bend at N on two C and Si", "at": "N130", "share_percent": 61, "mixed_with": "rock of CH₃ on C (21%)", "coupling_percent": 5, "modes": 1, "harmonic_per_cm": {"r²SCAN+rVV10": 500, "rev-vdW-DF2": 489, "PBEsol": 486}, "harmonic_with_D_per_cm": 432}], "strongest_left_out_for_their_coupling": ["symmetric Si–O stretch of O on two Si", "rock of SiH₂ on N and O", "skeletal bend at SiH₂ on N and O", "torsion of OH on Si", "N–Si stretch of SiH₂ on N and O"], "positions_Å": "Si74 1.16 10.61 11.12; Si76 -2.45 13.81 11.13; Si82 1.28 15.46 11.54; O98 1.28 11.28 12.58; O100 -2.17 14.51 12.58; H103 -1.23 14.57 12.83; O105 0.80 14.86 12.96; H109 1.20 14.10 13.48; Si125 0.68 11.49 14.08; H126 -0.78 11.73 14.03; H127 1.00 10.27 14.86; C128 3.62 14.06 14.67; C129 2.85 12.81 15.05; N130 1.40 12.92 14.75; C131 0.62 13.66 15.76; C132 0.36 12.90 17.05; H133 3.58 14.24 13.60; H134 3.24 14.95 15.18; H135 4.68 13.94 14.95; H136 3.26 11.97 14.49; H137 2.99 12.58 16.12; H138 1.14 14.60 15.96; H139 -0.34 13.94 15.30; H140 1.29 12.58 17.53; H141 -0.24 12.00 16.87; H142 -0.18 13.53 17.76"}, "difference_spectrum": {"about": "r²SCAN+rVV10's harmonic spectrum of the moving groups alone, after the step less before, for a field along the normal, with Gaussian lines 20 cm⁻¹ wide at half height. These are its largest peaks above 1000 cm⁻¹ that come from the bands given, each as the km/mol of one line of the same height. A band that only shifts makes a loss beside a gain, though one of the two can be too low or too weak to be listed. Gases aren't included. Nor are any groups that were held, whose intensities can change by as much or more, as an adsorbate screens or turns them.", "peaks": [{"per_cm": 3783, "mostly": "O–H stretch of OH on Si"}, {"per_cm": 3695, "mostly": "O–H stretch of weakly hydrogen-bonded OH on Si"}, {"per_cm": 3560, "mostly": "O–H stretch of hydrogen-bonded OH on Si"}, {"per_cm": 3107, "gain": 7.8, "mostly": "antisymmetric C–H stretch of CH₃ on C"}, {"per_cm": 3024, "gain": 27, "mostly": "symmetric C–H stretch of CH₂ on C and N"}, {"per_cm": 2960, "mostly": "O–H stretch of hydrogen-bonded OH on Si"}, {"per_cm": 2214, "mostly": "Si–H stretch of SiH₂ on N and O"}, {"per_cm": 1400, "gain": 21, "mostly": "umbrella of CH₃ on C"}, {"per_cm": 1274, "mostly": "umbrella of CH₃ on Si"}, {"per_cm": 1140, "mostly": "antisymmetric Si–O stretch of O on two Si"}, {"per_cm": 1084, "mostly": "antisymmetric Si–O stretch of O on two Si"}, {"per_cm": 1033, "mostly": "bend of OH on Si"}], "held_groups": "By PBEsol's forces in fields of ±0.1 V/Å, and with each bond as a local mode, the held bonds' stretches' summed normal intensity goes from 21 to 19 km/mol for 5 O–H."}, "run_times": ["r²SCAN+rVV10 relaxation in VASP, after a rough warm-up in PBEsol, 2 runs (124 to 129 atoms): 1,135 to 1,143 s each on 32 vCPUs (AMD EPYC, Intel Xeon).", "r²SCAN+rVV10 force constants and dipole derivatives by finite differences in VASP, after a rough warm-up in PBEsol, 17 runs (124 to 129 atoms): 1,273 to 11,414 s each on 32 vCPUs (AMD EPYC, Intel Xeon).", "rev-vdW-DF2 relaxation in VASP, after a rough warm-up in PBEsol, 2 runs (124 to 129 atoms): 1,620 to 4,329 s each on 16 vCPUs (AMD EPYC).", "rev-vdW-DF2 force constants and dipole derivatives by finite differences in VASP, after a rough warm-up in PBEsol, 12 runs (124 to 129 atoms): 945 to 7,578 s each on 16 vCPUs (AMD EPYC, Intel Xeon).", "PBEsol relaxation in VASP, after a rough warm-up in PBEsol, 2 runs (124 to 129 atoms): 1,532 to 2,065 s each on 16 vCPUs (AMD EPYC).", "PBEsol force constants and dipole derivatives by finite differences in VASP, after a rough warm-up in PBEsol, 12 runs (124 to 129 atoms): 412 to 4,593 s each on 16 vCPUs (AMD EPYC, Intel Xeon).", "PBEsol Born charges by perturbation theory in VASP, after a rough warm-up in PBEsol, 2 runs (124 to 129 atoms): 3,126 to 4,338 s each on 16 vCPUs (AMD EPYC, Intel Xeon).", "PBEsol forces in two fields along the normal in VASP, after a rough warm-up in PBEsol, 2 runs (124 to 129 atoms): 406 to 518 s each on 16 vCPUs (AMD EPYC)."]}